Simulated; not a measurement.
{"formula": "Sc4Pd2Zn", "space_group": "R-3m", "property": "relaxed structure and formation energy", "method": {"name": "r²SCAN", "program": "dft", "known_error": "On alloys and other crystals with few anions or none in our tests, it missed measured formation enthalpies by 0.05 eV per atom and volumes by 1.5% on average. Its competing phases and elements may have used any of our builds. Put on one zero, their energies agreed within 0.13 meV per atom in nine of ten, but about one magnetic run in fifty ended in another state."}, "notes": ["A learned potential took the relaxation's first steps, and DFT finished it. No distortion of lower symmetry was looked for, except any that an order of spins or orbitals brings, so the crystal may be unstable against one.", "The hull is built from a list of measured and predicted phases of these elements, in the same method. Most of those were relaxed by a learned potential and then loosely by DFT, which in a few left the potential's cell as it was.", "In our tests the cohesive energies of 22 transition metals missed by 0.4 eV per atom on average, and a compound carries its elements' errors in proportion.", "The states at the Fermi level are averaged over about 0.1 eV.", "A label such as Sc1 counts that element's sites, in the structure's order.", "The formation energy is relative to hcp Sc (ferromagnetic in r²SCAN, unlike the real metal; the moments lower that metal by about 40 meV per Sc atom), fcc Pd (ferromagnetic in r²SCAN, unlike the real metal; the moments lower that metal by about 10 meV per Pd atom) and hcp Zn.", "Our list of phases has no other structure of this formula, so none was compared."], "values": {"formation_energy_eV_per_atom": -0.579, "energy_above_hull_meV_per_atom": 83, "cohesive_energy_eV_per_atom": 4.26, "band_gap_eV": 0.0, "states_at_fermi_level_per_eV_per_atom": 0.61, "unenhanced_sommerfeld_coefficient_mJ_per_K2_per_mol_of_atoms": 1.44, "density_g_per_cm3": 5.47, "volume_Å3_per_atom": 19.88, "magnetic_order": "none", "dimensions_of_bonding": 3, "is_polar": false, "nearest_neighbours_Å": {"Sc–Pd": 2.78, "Sc–Zn": 2.87}, "neighbours": {"Sc1": "4 Pd (1 at 2.78 and 3 at 2.89 Å), 1 Zn at 2.87 Å and 6 Sc (3 at 3.18 and 3 at 3.24 Å)", "Sc2": "4 Pd (3 at 2.79 and 1 at 2.84 Å), 3 Zn at 2.88 Å and 6 Sc (3 at 3.24 and 3 at 3.39 Å)", "Pd": "8 Sc at 2.78 to 2.89 Å and 3 Zn at 3.23 Å", "Zn": "8 Sc (2 at 2.87 and 6 at 2.88 Å) and 6 Pd at 3.23 Å"}, "lowest_mixture_of_other_formulas": [{"formula": "Sc2Pd", "space_group": "Fd-3m", "share_of_atoms": 0.429, "formation_energy_eV_per_atom": -0.662, "structure_is_from": "the Materials Project"}, {"formula": "Sc3Pd2Zn", "space_group": "P4/mmm", "share_of_atoms": 0.343, "formation_energy_eV_per_atom": -0.746, "structure_is_from": "OQMD"}, {"formula": "Sc4PdZn3", "space_group": "P4/mmm", "share_of_atoms": 0.229, "formation_energy_eV_per_atom": -0.535, "structure_is_from": "Alexandria"}], "energy_above_that_mixture_meV_per_atom": 83}, "structure": {"cell": {"a": 4.644, "c": 22.355}, "sites": [["Sc", "6c", 0, 0, 0.1282], ["Sc", "6c", 0, 0, 0.3799], ["Pd", "6c", 0, 0, 0.2528], ["Zn", "3a", 0, 0, 0]], "relaxed_in": "r²SCAN", "before_relaxation": {"source": "a calculated one from the Alexandria database", "space_group": "R-3m", "cell": {"a": 4.665, "c": 22.474}, "sites": [["Sc", "6c", 0, 0, 0.1284], ["Sc", "6c", 0, 0, 0.3802], ["Pd", "6c", 0, 0, 0.2525], ["Zn", "3a", 0, 0, 0]]}}, "notes_on_the_results": {"notes": ["No lower state came from starting with parallel spins."]}, "run_times": {"relaxation_and_ground_state": ["The learned potential PET-MAD, first guess at the structure, which DFT may not use (7 atoms): 11 s on 4 vCPUs (Intel Xeon).", "r²SCAN single point, 5 runs (7 atoms): from 9 s (256 k-points, spin-polarised, light settings) to 21 s (864 k-points) on 4 vCPUs, summing to 63 s.", "r²SCAN relaxation (7 atoms, 256 k-points, 4 steps): 23 s on 4 vCPUs (Intel Xeon).", "r²SCAN single point with band energies (7 atoms, 392 k-points, bands at 154 k-points): 19 s on 4 vCPUs (AMD EPYC).", "Together these used 7.7 vCPU-minutes."]}}